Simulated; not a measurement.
{"material": "amorphous SiO₂/largely crystalline HfO₂ with an oxide layer of 75% Lu and 25% Ho", "family": "dipole layers between amorphous silica and largely crystalline hafnia", "design": {"dopant": "Ho", "codopant": "Lu", "share": 75}, "added_cations_1e14_per_cm2": {"Ho": 1.81, "Lu": 5.44}, "method": "Learned potentials made this structure. NEP89 quenched the two films, and PET-MAD relaxed them, and then, with every mass set to 25 u, melted the middle of the stack at 5000 K, held it at 3200 K for 4.5 ps, cooled it to 1400 K in 9 ps and then to 100 K, and relaxed it. r²SCAN in our DFT code at 500 eV (PAW, Γ point, dipole correction) then relaxed it for up to 12 steps, towards 0.12 eV/Å. Atoms tagged 0 stayed where the potentials put them, and those tagged 2 moved as one body. The undoped stacks' and crystalline oxides' values were calculated beforehand in our DFT code, with the same PAW files. A threshold shift is the vacuum step of a blank, which is the same stack with a layer of HfO₂, less this stack's. The learned potential is poor for open 4f shells, so it melted Y in place of Ho, and only the DFT relaxation tells the two apart. There Ho is trivalent, with its 4f electrons held in the core, so their levels are left out of the gap.", "check_against_measurements": "This method missed its check: for six elements, differences between mean shifts were 0.32 V off, where 0.25 was allowed and predicting no change gives 0.44. That supports a large change's direction, and not its size. The other quantities are unchecked. No measured shift was compared for Ho. No measured shift was compared for Lu.", "limits": "There is no silicon channel, gate metal or fixed charge, and the layer was put at the interface by hand. The potentials have no explicit long-range electrostatics. PET-MAD's energies favour large dipoles more than r²SCAN's do, so it probably exaggerates differences between layers. The slab's free faces can set its gap. The melt's height is fixed by an assumed volume for each oxide, which the added thickness mostly repeats.", "note": "This is one small glass. Its step scatters from glass to glass by 0.6 to 1.2 V, depending on the layer, so only the mean of many is a prediction. A state's shares are as our DFT code divides it among the atoms, and another division would give other shares.", "caution": "Some of these results are doubtful; see the notes after them.", "zero_of_the_shifts": "The blank only adds HfO₂ to HfO₂, which should shift nothing, yet its vacuum step lies 0.26 ± 0.05 V from that of the stack with no layer, for an unknown cause. So the zero of these shifts is unsure by about that much, and those from the blank were mostly more negative than the measured ones. This layer's mean shift is negative from the blank and positive from the stack with no layer, so the calculation doesn't show which way it moves a threshold.", "threshold_shift_of_all_cells_V": {"mean": -0.136, "standard_error": 0.077, "cells": 128, "mean_from_the_stack_with_no_layer": 0.129}, "r2SCAN": {"vacuum_step_hafnia_less_silica_eV": -1.835, "slab_gap_eV": 4.358, "highest_filled_state_shares": {"O": 0.87, "Si": 0.0, "Hf": 0.03, "Lu": 0.1, "Ho": 0.0}, "lowest_empty_state_shares": {"O": 0.39, "Si": 0.0, "Hf": 0.61, "Lu": 0.0, "Ho": 0.0}, "threshold_shift_V": 0.335, "largest_force_left_eV_per_angstrom": 0.095, "dopants": {"Ho": {"effective_coordination_number": 5.44, "oxygen_bond_angstrom": 2.261, "share_of_its_oxygens_on_Si": 0.42, "share_of_its_oxygens_on_Hf": 0.5}, "Lu": {"effective_coordination_number": 4.88, "oxygen_bond_angstrom": 2.179, "share_of_its_oxygens_on_Si": 0.54, "share_of_its_oxygens_on_Hf": 0.5}}, "Si_O_Si_bridges": 39, "oxygens_on_one_Si": 18, "O_O_bonds": 0}, "structure_from_the_learned_potentials": {"cell_angstrom": [10.5, 10.5, 29.0], "elements": "O Si O O O O Si O O O Si O O O Si O O Si O Si O Si O O O Si O Si Si O Si Si O O O O Si O O O O O Si O O O O O Si Si Si Si O O O O O O O O Si O O Si Si Si O O Si O Si O O Hf O Hf Hf Hf Hf O Hf O Hf Hf O O Hf O Hf O Hf O Hf O O Hf O O O Hf O Hf O O O O O O O O O O Hf O O O O O O O O O O O Hf Hf Hf O Hf O O Hf O O O O Hf O Hf O Hf O O O Lu O Ho O O Lu O O Ho O Lu O O O Lu O O O Lu Lu", "tags": "01010000100110100100010101110100001000111101111011010101101111101001001111221122122112121211222211111221222112212122211112221221111212111222212111111111111111111111", "positions_angstrom": [[2.121, 7.28, 5.144], [6.468, 8.693, 9.895], [10.264, 1.556, 7.879], [0.475, 4.902, 16.187], [2.691, 8.242, 7.633], [8.355, 8.876, 6.698], [4.831, 10.38, 6.028], [0.05, 10.174, 5.918], [9.182, 0.148, 14.625], [6.27, 8.581, 8.266], [0.687, 0.964, 6.655], [5.618, 9.955, 10.505], [9.85, 3.974, 9.297], [10.127, 7.461, 5.515], [10.236, 9.71, 13.776], [0.096, 8.623, 7.931], [5.405, 4.219, 6.294], [5.056, 5.959, 10.034], [1.073, 3.748, 7.484], [0.381, 2.865, 8.638], [3.674, 9.359, 5.449], [5.373, 3.466, 11.951], [3.021, 3.514, 5.621], [5.638, 5.985, 14.49], [0.8, 4.905, 5.16], [2.731, 6.98, 15.796], [9.296, 6.103, 10.839], [7.596, 0.25, 15.033], [0.868, 6.426, 5.728], [7.62, 3.941, 16.586], [1.425, 3.586, 5.908], [3.498, 0.993, 8.25], [4.831, 1.484, 5.553], [4.603, 10.494, 7.62], [7.986, 8.826, 10.366], [6.742, 6.724, 6.537], [9.913, 8.779, 6.468], [4.023, 2.496, 7.852], [3.42, 0.717, 9.822], [1.068, 3.141, 13.846], [5.893, 7.261, 10.479], [5.369, 4.594, 10.817], [6.857, 8.356, 6.78], [1.286, 5.202, 10.844], [1.208, 10.081, 14.29], [4.58, 1.136, 16.388], [3.508, 6.365, 10.234], [1.055, 6.288, 7.346], [10.248, 3.989, 13.473], [7.898, 2.346, 13.098], [1.317, 7.613, 8.236], [4.517, 4.891, 14.462], [0.813, 2.128, 5.505], [1.135, 2.259, 9.924], [2.126, 0.716, 7.398], [5.009, 1.967, 11.46], [10.029, 3.746, 11.875], [6.137, 9.443, 5.784], [3.657, 10.311, 12.287], [1.22, 7.562, 9.86], [2.092, 6.604, 10.924], [8.765, 1.523, 12.075], [2.447, 4.205, 18.061], [5.452, 5.758, 6.907], [4.464, 0.458, 11.063], [3.242, 7.932, 6.116], [4.287, 6.706, 6.3], [2.073, 7.418, 12.291], [4.372, 2.923, 6.309], [5.309, 5.519, 8.514], [10.194, 4.827, 10.633], [4.335, 4.023, 13.096], [2.666, 9.534, 18.033], [7.917, 5.734, 17.769], [2.55, 3.314, 21.835], [4.3, 4.729, 22.321], [0.806, 5.552, 18.26], [9.51, 3.034, 19.785], [4.299, 9.976, 22.334], [6.054, 5.841, 22.041], [6.112, 8.188, 19.647], [9.548, 3.311, 21.839], [0.799, 4.726, 22.321], [2.612, 8.455, 19.739], [8.977, 3.142, 14.152], [2.549, 0.589, 22.038], [9.66, 8.262, 19.583], [4.298, 8.602, 23.806], [7.821, 0.401, 18.595], [7.796, 3.353, 23.794], [4.372, 0.186, 18.088], [4.286, 4.198, 20.207], [9.55, 2.06, 23.423], [2.549, 8.562, 21.851], [4.296, 3.357, 23.792], [0.801, 9.974, 22.334], [5.695, 4.003, 18.09], [7.91, 7.124, 19.477], [7.837, 1.837, 20.121], [9.979, 6.718, 15.315], [3.043, 5.564, 14.94], [7.802, 4.726, 22.324], [0.799, 6.16, 23.852], [7.77, 9.597, 20.193], [4.3, 0.918, 23.851], [6.047, 3.316, 21.837], [6.047, 8.564, 21.851], [0.789, 4.53, 20.14], [7.72, 4.423, 20.087], [0.8, 0.916, 23.853], [0.802, 3.355, 23.792], [9.346, 1.728, 18.176], [2.55, 7.307, 23.43], [4.371, 9.714, 20.147], [7.805, 6.16, 23.855], [9.549, 0.583, 22.043], [6.052, 0.589, 22.041], [0.991, 7.165, 19.552], [9.475, 9.642, 18.185], [5.998, 1.563, 18.498], [0.845, 9.63, 20.175], [9.551, 5.839, 22.037], [9.548, 8.56, 21.85], [4.3, 6.162, 23.85], [6.203, 3.128, 19.83], [7.798, 9.974, 22.336], [6.05, 2.064, 23.422], [8.035, 6.63, 15.957], [2.417, 3.108, 19.786], [0.744, 1.976, 19.886], [9.795, 6.848, 17.68], [2.55, 2.065, 23.42], [4.27, 7.175, 19.768], [2.548, 5.841, 22.036], [2.666, 6.637, 17.383], [3.863, 8.049, 15.321], [5.973, 2.618, 16.596], [7.8, 0.915, 23.856], [9.551, 7.307, 23.43], [0.8, 8.602, 23.806], [6.052, 7.31, 23.432], [9.581, 4.348, 18.234], [7.795, 8.601, 23.808], [3.203, 1.554, 18.937], [6.09, 7.614, 15.719], [4.523, 3.728, 15.633], [0.869, 0.517, 18.222], [6.883, 3.463, 12.539], [7.566, 1.062, 16.476], [2.159, 3.48, 15.769], [1.314, 7.561, 15.344], [6.819, 9.39, 14.983], [0.413, 1.58, 11.779], [10.396, 9.938, 12.144], [9.591, 8.079, 11.303], [6.146, 9.468, 18.089], [6.954, 1.458, 14.111], [10.069, 5.53, 13.772], [2.778, 8.955, 13.56], [9.653, 8.174, 13.811], [0.99, 2.023, 16.628], [6.025, 6.713, 17.779], [4.274, 5.535, 18.419], [9.511, 2.942, 16.413]]}, "structure_after_r2SCAN": {"cell_angstrom": [10.5, 10.5, 29.0], "elements": "O Si O O O O Si O O O Si O O O Si O O Si O Si O Si O O O Si O Si Si O Si Si O O O O Si O O O O O Si O O O O O Si Si Si Si O O O O O O O O Si O O Si Si Si O O Si O Si O O Hf O Hf Hf Hf Hf O Hf O Hf Hf O O Hf O Hf O Hf O Hf O O Hf O O O Hf O Hf O O O O O O O O O O Hf O O O O O O O O O O O Hf Hf Hf O Hf O O Hf O O O O Hf O Hf O Hf O O O Lu O Ho O O Lu O O Ho O Lu O O O Lu O O O Lu Lu", "tags": "01010000100110100100010101110100001000111101111011010101101111101001001111221122122112121211222211111221222112212122211112221221111212111222212111111111111111111111", "positions_angstrom": [[2.121, 7.28, 5.144], [6.476, 8.62, 9.887], [10.264, 1.556, 7.879], [0.531, 4.177, 15.934], [2.691, 8.242, 7.633], [8.355, 8.876, 6.698], [4.831, 10.38, 6.028], [0.05, 10.174, 5.918], [9.323, -0.192, 14.507], [6.27, 8.581, 8.266], [0.687, 0.964, 6.655], [5.607, 9.845, 10.512], [9.842, 3.969, 9.259], [10.127, 7.461, 5.515], [10.465, 9.34, 13.789], [0.096, 8.623, 7.931], [5.405, 4.219, 6.294], [5.109, 5.869, 10.051], [1.073, 3.748, 7.484], [0.381, 2.865, 8.638], [3.674, 9.359, 5.449], [5.44, 3.309, 11.825], [3.021, 3.514, 5.621], [5.722, 5.446, 14.506], [0.8, 4.905, 5.16], [2.845, 6.486, 15.817], [9.238, 5.977, 10.907], [7.691, -0.326, 14.714], [0.868, 6.426, 5.728], [7.638, 3.144, 16.355], [1.425, 3.586, 5.908], [3.498, 0.993, 8.25], [4.831, 1.484, 5.553], [4.603, 10.494, 7.62], [8.008, 8.753, 10.334], [6.742, 6.724, 6.537], [9.913, 8.779, 6.468], [4.023, 2.496, 7.852], [3.375, 0.604, 9.804], [1.074, 2.614, 13.561], [5.898, 7.203, 10.494], [5.581, 4.52, 10.791], [6.857, 8.356, 6.78], [1.235, 5.156, 10.911], [1.373, 9.588, 14.496], [4.6, 0.285, 16.002], [3.537, 6.141, 10.277], [1.055, 6.288, 7.346], [10.314, 3.618, 13.333], [7.934, 2.011, 12.955], [1.317, 7.613, 8.236], [4.57, 4.397, 14.389], [0.813, 2.128, 5.505], [1.186, 2.247, 9.876], [2.126, 0.716, 7.398], [5.055, 1.853, 11.27], [10.008, 3.492, 11.742], [6.137, 9.443, 5.784], [3.676, 10.268, 12.298], [1.269, 7.486, 9.868], [2.136, 6.498, 10.942], [8.79, 1.203, 11.91], [2.526, 3.428, 17.747], [5.452, 5.758, 6.907], [4.449, 0.355, 11.018], [3.242, 7.932, 6.116], [4.287, 6.706, 6.3], [2.26, 7.311, 12.31], [4.372, 2.923, 6.309], [5.309, 5.519, 8.514], [10.168, 4.728, 10.65], [4.314, 3.808, 12.902], [2.672, 8.689, 17.701], [7.986, 4.92, 17.458], [2.602, 2.311, 21.486], [4.353, 3.725, 21.972], [0.848, 4.687, 18.018], [9.559, 2.108, 19.432], [4.352, 8.972, 21.985], [6.107, 4.837, 21.692], [6.158, 7.258, 19.306], [9.601, 2.307, 21.49], [0.852, 3.722, 21.972], [2.662, 7.485, 19.336], [9.024, 2.799, 13.99], [2.602, -0.415, 21.689], [9.725, 7.379, 19.25], [4.351, 7.598, 23.457], [7.869, -0.491, 18.247], [7.848, 2.35, 23.445], [4.401, -0.719, 17.702], [4.329, 3.244, 19.888], [9.603, 1.056, 23.074], [2.602, 7.559, 21.502], [4.349, 2.353, 23.443], [0.853, 8.971, 21.985], [5.641, 3.033, 17.775], [7.987, 6.209, 19.192], [7.901, 0.899, 19.772], [10.083, 6.265, 15.193], [3.152, 5.046, 15.01], [7.854, 3.723, 21.975], [0.852, 5.157, 23.503], [7.791, 8.673, 19.829], [4.353, -0.086, 23.502], [6.1, 2.313, 21.488], [6.1, 7.56, 21.502], [0.843, 3.567, 19.816], [7.754, 3.466, 19.753], [0.853, -0.087, 23.504], [0.855, 2.351, 23.443], [9.39, 0.849, 17.805], [2.603, 6.304, 23.081], [4.446, 8.771, 19.739], [7.858, 5.157, 23.506], [9.602, -0.42, 21.694], [6.104, -0.415, 21.692], [1.008, 6.219, 19.375], [9.527, 8.774, 17.828], [5.998, 0.596, 18.204], [0.907, 8.706, 19.81], [9.604, 4.835, 21.688], [9.601, 7.556, 21.5], [4.352, 5.158, 23.501], [6.243, 2.172, 19.486], [7.851, 8.97, 21.987], [6.103, 1.061, 23.072], [8.125, 6.037, 15.774], [2.469, 2.194, 19.421], [0.797, 1.048, 19.52], [9.902, 6.061, 17.453], [2.603, 1.061, 23.071], [4.364, 6.233, 19.573], [2.601, 4.837, 21.687], [2.78, 6.037, 17.4], [3.989, 7.557, 15.356], [5.974, 1.786, 16.241], [7.853, -0.088, 23.507], [9.604, 6.303, 23.081], [0.853, 7.598, 23.457], [6.104, 6.306, 23.083], [9.63, 3.52, 17.952], [7.848, 7.597, 23.459], [3.23, 0.666, 18.524], [6.254, 7.141, 15.618], [4.58, 3.026, 15.312], [0.923, -0.344, 17.846], [6.9, 3.157, 12.518], [7.504, 0.237, 16.233], [2.221, 2.806, 15.514], [1.396, 7.017, 15.447], [6.998, 8.783, 14.47], [0.432, 1.34, 11.605], [10.654, 9.686, 12.195], [9.62, 7.959, 11.234], [6.196, 8.504, 17.626], [7.052, 1.029, 13.975], [10.31, 5.165, 13.619], [3.053, 8.766, 13.608], [9.825, 7.832, 13.798], [1.08, 1.35, 16.399], [6.089, 5.832, 17.554], [4.354, 4.658, 18.16], [9.592, 2.178, 16.116]]}, "notes_on_the_results": {"known_limit": "Where our DFT code holds a lanthanide's 4f shell in the core, it uses pslibrary's PAW files with an added f projector. That projector was set by agreement with VASP, so a repeat in VASP isn't wholly independent. "}, "run_times": ["melt and quench of 2 cells with the learned potential PET-MAD, 64 runs (164 atoms): 2,231 to 6,120 s each on 4 vCPUs (AMD EPYC, Intel Xeon).", "r²SCAN relaxation in our DFT code, 128 runs (164 atoms): 119 to 1,340 s each on 16 vCPUs (AMD EPYC, Intel Xeon).", "HSE06 single point in our DFT code, 4 runs (164 atoms): 562 to 1,025 s each on 16 vCPUs (AMD EPYC, Intel Xeon)."]}